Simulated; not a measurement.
{"formula": "SrV3O7", "space_group": "Pnma", "property": "band gap", "method": {"name": "HSE06, without phonons or spin–orbit coupling", "program": "dft", "known_error": "In our tests on seven magnetic oxides of Ti or V, HSE06's gap was 0.9 to 2.2 eV wider than the measured one."}, "notes": ["Excitations within a partly filled d shell can absorb light far below this gap.", "Coordinates of k are in the reciprocal axes of the conventional cell.", "The remaining notes are on the crystal's structure and ground state.", "r²SCAN+U can choose the wrong magnetic order, or give one to a crystal that really has none.", "A U can give moments to a compound with one d electron that really has none, as it does the metal SrVO₃, and VO₂, whose ions really pair."], "values": {"band_gap_eV": 3.75, "gap_type": "indirect", "valence_top_at": "zone-boundary point k = (0.5, 0, 0.5)", "conduction_bottom_at": "Γ", "least_direct_gap_eV": 3.87, "least_direct_gap_at": "zone-boundary point k = (0, 0.5, 0.5)", "sizes_of_the_largest_moments_within_atomic_spheres_μB": {"V": 0.71}}, "structure": {"cell": {"a": 10.918, "b": 10.471, "c": 5.28}, "sites": [["Sr", "4c", 0.0726, 0.25, 0.2207], ["V", "4c", 0.293, 0.25, 0.7261], ["V", "8d", 0.1897, 0.5177, 0.7312], ["O", "4c", 0.4417, 0.25, 0.7178], ["O", "8d", 0.0455, 0.5516, 0.7415], ["O", "8d", 0.2273, 0.1201, 0.4923], ["O", "8d", 0.2315, 0.1203, 0.9653]], "relaxed_in": "r²SCAN+U (U = 1 eV on V)", "starting_structure": "a calculated one from the Materials Project"}, "ground_state": {"method": "r²SCAN+U", "program": "dft", "energy_above_hull_meV_per_atom": 10, "band_gap_eV": 2.24, "magnetic_order": "antiferromagnetic"}, "run_times": {"this_property": ["HSE06 single point with band energies (44 atoms, 12 k-points, bands at 2 k-points, spin-polarised): 8.6 min on 32 vCPUs (AMD EPYC)."]}}